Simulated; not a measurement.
{"formula": "Ag2UO2F4", "space_group": "C2/m", "property": "relaxed structure and formation energy", "method": {"name": "r²SCAN", "program": "dft", "known_error": "On compounds of Pa to Cm in our tests, with or without rVV10, it missed over 50 measured formation enthalpies by 0.07 to 0.08 eV per atom and 147 volumes by 2.2% on average. Its competing phases and elements may have used any of our builds. Put on one zero, their energies agreed within 0.13 meV per atom in nine of ten, but about one magnetic run in fifty ended in another state."}, "notes": ["DFT took every step of the relaxation. No distortion of lower symmetry was looked for, except any that an order of spins or orbitals brings, so the crystal may be unstable against one.", "The values with spin–orbit coupling rest on a further run, with no atom moved. All the others leave it out. With Pa to Cm we haven't tested the coupling's effect on the formation energy against measurement, and it can differ much between functionals and between programs.", "The hull is built from a list of measured and predicted phases of these elements, in the same method. Most of those were relaxed by a learned potential and then loosely by DFT, which in a few left the potential's cell as it was.", "In our tests the cohesive energies of 22 transition metals missed by 0.4 eV per atom on average, and a compound carries its elements' errors in proportion.", "In our tests the cohesive energies of Th to Cm missed by up to 1 eV per atom.", "Our list of phases has no other structure of this formula, so none was compared.", "Uranium has no stable isotope, so this crystal is radioactive.", "Where empty 5f levels set the gap, that in r²SCAN can be far narrower than a hybrid functional's, and we haven't tested it against measurement.", "With spin–orbit coupling a gap in r²SCAN is usually too narrow, so it needn't be nearer the real one than the gap without."], "caution": "Some of these results are doubtful; see the notes after them.", "values": {"formation_energy_eV_per_atom": -2.429, "energy_above_hull_meV_per_atom": 15, "cohesive_energy_eV_per_atom": 4.7, "band_gap_eV": 1.75, "gap_is_direct": false, "least_direct_gap_eV": 1.84, "density_g_per_cm3": 7.35, "volume_Å3_per_atom": 14.1, "magnetic_order": "none", "formation_energy_with_spin_orbit_eV_per_atom": -2.443, "band_gap_with_spin_orbit_eV": 1.54, "least_direct_gap_with_spin_orbit_eV": 1.61, "dimensions_of_bonding": 3, "is_polar": false, "nearest_neighbours_Å": {"U–O": 1.82, "U–F": 2.23, "Ag–O": 2.37}, "neighbours": {"Ag": "1 O at 2.37 Å, 6 F (2 at 2.49, 2 at 2.50 and 2 at 2.82 Å) and 1 Ag at 3.16 Å [2 more F at 3.27 Å]", "U": "2 O at 1.82 Å (180° apart) and 4 F at 2.23 Å", "O": "1 U at 1.82 Å and 1 Ag at 2.37 Å", "F": "1 U at 2.23 Å and 3 Ag (1 at 2.49, 1 at 2.50 and 1 at 2.82 Å)"}, "shortest_distances_of_other_pairs_Å": {"Ag–U": 3.7}, "lowest_mixture_of_other_formulas": [{"formula": "UO2F2", "space_group": "R-3m", "share_of_atoms": 0.556, "formation_energy_eV_per_atom": -3.473, "structure_is_from": "the Materials Project"}, {"formula": "AgF", "space_group": "P6_3/mmc", "share_of_atoms": 0.444, "formation_energy_eV_per_atom": -1.159, "structure_is_from": "our own calculations"}], "energy_above_that_mixture_meV_per_atom": 15}, "structure": {"cell": {"a": 9.833, "b": 6.408, "c": 4.077, "beta": 98.73}, "sites": [["Ag", "4i", 0.3596, 0, 0.645], ["U", "2a", 0, 0, 0], ["O", "4i", 0.1293, 0, 0.3715], ["F", "8j", 0.1067, 0.2813, 0.8444]], "relaxed_in": "r²SCAN", "before_relaxation": {"source": "a calculated one from the Alexandria database", "space_group": "C2/m", "cell": {"a": 10.452, "b": 6.305, "c": 4.861, "beta": 109.94}, "sites": [["Ag", "4i", 0.3765, 0, 0.5947], ["U", "2a", 0, 0, 0], ["O", "4i", 0.1554, 0, 0.3349], ["F", "8j", 0.0812, 0.2659, 0.82]]}}, "notes_on_the_results": {"notes": ["Through its 1 O and 6 F, Ag shares faces with 2 Ag, edges with 2 Ag and 2 U, and corners with 3 U. Through its 2 O and 4 F, U shares edges with 4 Ag, and corners with 6 Ag.", "Started from a learned potential's guess instead, DFT relaxes the crystal into another form, which isn't clearly lower.", "The formation energy is relative to fcc Ag, α-U, O₂ molecules and F₂ molecules.", "The AgF in the mixture lies 20 meV per atom below a measured form, which is in space group Fm-3m (COD 9008598).", "No moments survive from a start with parallel spins.", "The band gap is indirect, from the zone-boundary point k = (0.5, 0.5, 0) to the zone-boundary point k = (0.5, 0.5, −0.5). The least direct gap lies at the zone-boundary point k = (0.5, 0.5, 0). Here k is in the reciprocal axes of the conventional cell."]}, "run_times": {"relaxation_and_ground_state": ["The learned potential PET-OMat, first guess at the structure, which DFT may not use (9 atoms): 11 s on 4 vCPUs (AMD EPYC).", "r²SCAN single point, 5 runs (9 atoms): from 6 s (48 k-points) to 19 s (320 k-points) on 4 vCPUs (Intel Xeon), summing to 65 s.", "r²SCAN relaxation, unconverged (9 atoms, 60 k-points, 30 steps): 4.1 min on 4 vCPUs (Intel Xeon).", "r²SCAN relaxation, 5 runs (9 atoms): from 10 s (50 k-points, 2 steps) to 94 s (72 k-points, 16 steps) on 4 vCPUs (Intel Xeon), summing to 4.5 min.", "r²SCAN single point with band energies, 2 runs (9 atoms, 72 k-points): 10 s (bands at 32 k-points) and 16 s (bands at 137 k-points) on 4 vCPUs (Intel Xeon).", "r²SCAN+SOC single point with band energies (9 atoms, 48 k-points, bands at 12 k-points): 14 s on 4 vCPUs (Intel Xeon).", "r²SCAN+SOC single point with band energies (9 atoms, 48 k-points, with a search for the band edges over many further k-points): 9 s on 16 vCPUs (Intel Xeon).", "Together these used 44 vCPU-minutes."]}}